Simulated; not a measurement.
{"formula": "La5Ge2Sb2", "space_group": "Cmce", "property": "relaxed structure and formation energy", "method": {"name": "r²SCAN+rVV10", "program": "dft", "known_error": "On compounds with a large volume per atom in our tests, it missed measured formation enthalpies by 0.06 eV per atom and volumes by 1.7% on average. Its competing phases and elements may have used any of our builds. Put on one zero, their energies agreed within 0.13 meV per atom in nine of ten, but about one magnetic run in fifty ended in another state."}, "notes": ["The values with spin–orbit coupling rest on a further run, with no atom moved and the spins started along c. All the others leave it out.", "The hull is built from a list of measured and predicted phases of these elements, in the same method. Most of those were relaxed by a learned potential and then loosely by DFT, which in a few left the potential's cell as it was.", "The states at the Fermi level are averaged over about 0.1 eV.", "A label such as La1 counts that element's sites, in the structure's order.", "The formation energy is relative to double hcp La, diamond Ge and rhombohedral Sb.", "Our list of phases has no other structure of this formula, so none was compared."], "caution": "Some of these results are doubtful; see the notes after them.", "values": {"formation_energy_eV_per_atom": -1.165, "energy_above_hull_meV_per_atom": 27, "cohesive_energy_eV_per_atom": 5.04, "band_gap_eV": 0.0, "states_at_fermi_level_per_eV_per_atom": 0.74, "unenhanced_sommerfeld_coefficient_mJ_per_K2_per_mol_of_atoms": 1.75, "density_g_per_cm3": 6.42, "volume_Å3_per_atom": 31.11, "magnetic_order": "ferromagnetic", "kind_of_order_is_decided_in_this_method": true, "net_moment_μB_per_formula_unit": 0.71, "formation_energy_with_spin_orbit_eV_per_atom": -1.168, "band_gap_with_spin_orbit_eV": 0.0, "states_at_fermi_level_with_spin_orbit_per_eV_per_atom": 0.73, "dimensions_of_bonding": 3, "is_polar": false, "nearest_neighbours_Å": {"La–Ge": 3.12, "La–Sb": 3.26}, "neighbours": {"La1": "4 Ge (2 at 3.24 and 2 at 3.26 Å), 2 Sb at 3.26 Å and 8 La (4 at 3.73 and 4 at 3.76 Å)", "La2": "3 Ge (1 at 3.12 and 2 at 3.29 Å), 3 Sb (1 at 3.30, 1 at 3.32 and 1 at 3.36 Å) and 3 La (1 at 3.73, 1 at 3.76 and 1 at 3.96 Å)", "Ge": "8 La at 3.12 to 3.29 Å and 1 Ge at 3.22 Å", "Sb": "7 La at 3.26 to 3.36 Å"}, "lowest_mixture_of_other_formulas": [{"formula": "La4Ge3", "space_group": "I-43d", "share_of_atoms": 0.518, "formation_energy_eV_per_atom": -0.979, "structure_is_by_analogy": true}, {"formula": "La4Sb3", "space_group": "I-43d", "share_of_atoms": 0.259, "formation_energy_eV_per_atom": -1.338, "structure_is_from": "the Materials Project"}, {"formula": "LaSb", "space_group": "Fm-3m", "share_of_atoms": 0.222, "formation_energy_eV_per_atom": -1.52, "structure_is_from": "the Materials Project"}], "energy_above_that_mixture_meV_per_atom": 27}, "structure": {"cell": {"a": 15.973, "b": 8.349, "c": 8.399}, "sites": [["La", "4a", 0, 0, 0], ["La", "16g", 0.1301, 0.1684, 0.3342], ["Ge", "8f", 0, 0.1361, 0.6356], ["Sb", "8d", 0.2044, 0, 0]], "relaxed_in": "r²SCAN+rVV10", "before_relaxation": {"source": "a calculated one from the Alexandria database", "space_group": "Cmce", "cell": {"a": 16.008, "b": 8.351, "c": 8.405}, "sites": [["La", "4a", 0, 0, 0], ["La", "16g", 0.1308, 0.1716, 0.3306], ["Ge", "8f", 0, 0.1287, 0.6286], ["Sb", "8d", 0.2053, 0, 0]]}}, "notes_on_the_results": {"notes": ["DFT reaches this structure both by itself and after a learned potential has taken the relaxation's first steps. No distortion of lower symmetry was looked for, except any that an order of spins or orbitals brings, so the crystal may be unstable against one.", "DFT often gives a metal weak moments that the real one lacks, so this one's may not be real."]}, "run_times": {"relaxation_and_ground_state": ["The learned potential PET-MAD, first guess at the structure, which DFT may not use (18 atoms): 18 s on 4 vCPUs (AMD EPYC).", "r²SCAN+rVV10 single point, 11 runs: from 12 s (18 atoms, 3×3×3 k-mesh, spin-polarised) to 74 s (18 atoms, 90 k-points, spin-polarised, light settings) on 16 vCPUs (AMD EPYC), summing to 4.9 min.", "r²SCAN+rVV10 relaxation, 2 runs (18 atoms, spin-polarised): 36 s (36 k-points, 4 steps) and 80 s (90 k-points, 6 steps) on 16 vCPUs (AMD EPYC).", "r²SCAN+rVV10 single point with band energies (18 atoms, 180 k-points, bands at 100 k-points, spin-polarised): 1.8 min on 16 vCPUs (AMD EPYC).", "r²SCAN+rVV10 single point with density of states (18 atoms, 36 k-points, 288-point k-mesh for the density of states, spin-polarised): 48 s on 16 vCPUs (AMD EPYC).", "r²SCAN+rVV10+SOC single point with density of states (18 atoms, 36 k-points, 288-point k-mesh for the density of states): 2.0 min on 16 vCPUs (AMD EPYC).", "Together these used 3.1 vCPU-hours."]}}